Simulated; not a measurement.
{"property": "hyperfine couplings of a paramagnetic defect, as ESR and ENDOR would see them", "host": "silicon", "formula": "Si", "defect": "B on a site of Si next to Ga on a site of Si", "symbol": "B_Si–Ga_Si", "charge": -1, "spin_S": "1/2", "method": "Every coupling is calculated by DFT, and not measured, in the plane-wave PAW program VASP 6.6.1 (a patched build), with the tensors as in Szász, Hornos, Marsman and Gali (Phys. Rev. B 88, 075202). Each is under its method's name: the screened hybrid HSE06; DD-PBE0, an unscreened hybrid with a share of 1/ε∞ = 0.089 of exact exchange (with ε∞ from HSE06 in our DFT code); the meta-GGA r²SCAN; or the GGA PBEsol. With less exact exchange a trapped carrier tends to spread further. The cell has 216 sites, on r²SCAN's lattice from our DFT code, with the Γ point alone, a cutoff of 400 eV and the PAW files B, Ga_GW and Si_GW. The starting structure and the spin came from an earlier search over sites, shapes and spins, in r²SCAN and HSE06 in our DFT code. HSE06 relaxed it at that spin, aiming at forces under 0.05 eV/Å. Each method was then made self-consistent at that one structure and spin, from HSE06's orbitals. To show the one k-point's error, which is probably smaller in the hybrids, PBEsol was also run on a 2×2×2 Monkhorst–Pack mesh. The contact term includes VASP's perturbative term for the core's polarisation at B, which VASP finds with a GGA's potential in every method. It leaves out the frozen core's polarisation at Ga and Si. No quadrupole coupling is given for Ga, as the field gradient there depends too much on the PAW file or on spin–orbit coupling. The calculation is scalar-relativistic, with no spin–orbit coupling, and so has no g shift and no orbital term. It has no vibrations either. Nuclear spins, moments and abundances are from EasySpin's table, after Stone (IAEA INDC(NDS)-0658 and 0650).", "lab_check": "For nuclei other than transition-metal guests' own, the method passed its check against 73 measured couplings of 45 centres: HSE06's median error in a coupling's size was 7%, with 65 within 30%. DD-PBE0's was 7%, r²SCAN's 10% and PBEsol's 19%. HSE06's median error in 16 measured quadrupole couplings' sizes was 8%, and 58 of 71 centres had the point group of their source's model. Signs weren't checked, and many of the measured values were read from abstracts or from others' tables. Another 8 measured centres have no finished calculation.", "known_error": "In tests in HSE06 on a few centres, the largest coupling of the atom with the most spin changed by up to 7% in a cell twice as large (5 centres, in SiC, AlN, Si₃N₄ and HfO₂), by up to 3% with a higher cutoff and finer grids (9 centres), and by under 1% when relaxed further (10). In the first two of those tests, weaker couplings changed by up to 11% and 6%. All of those were at the Γ point. For five more centres in smaller cells of InGaZnO₄, In₂O₃ and ZnO, three of them at a mean-value point, the higher cutoff and finer grids changed none by over 4%. In narrower gaps the spin reaches further, and the errors are larger: for Se⁺ in Si, in PBEsol, 512 sites on a mesh changed the nearest Si's coupling by about 20%, and a weaker one by over a factor of two. Each PAW file was tested on a few small radicals or free ions, against all-electron X2C in PySCF in the same functional, with the coupling's operator by our own code. Each isotope below has VASP's error in a for the worst test with s-like spin, and for the worst with pure p or d spin, whose a comes from polarisation alone, where there was such a test. Those errors are percentages of the all-electron HSE06 value, and a positive one lies on the side away from zero. With p or d spin, much of r²SCAN's and PBEsol's difference from HSE06 in a is this error in the core's treatment, so b and the atoms' spins compare the functionals more fairly. The field gradients weren't tested in that way. Quadrupole couplings of B, Zn, Ga, Ge and In may be somewhat off. Searching 61 defects again, with three times the random moves, found a lower state at 7 of their 183 stable charges (4%).", "definitions": "Couplings are for H = S·A·I, with the state's whole spin S, and include the sign of the isotope's magnetic moment. The isotropic part a is the contact term. The axial part b is half of the dipolar principal value of largest size, so an axial tensor has a + 2b along its axis and a − b across it. At g = 2, 28.0 MHz splits a line by 1 mT. Vzz is the electric field gradient's principal value of largest size, and η is |Vxx − Vyy|/|Vzz|. In the methods other than HSE06, b and Vzz are from the principal values whose axes lie nearest to HSE06's. An atom's spin is the net spin, in electrons, of all the space that is nearer to it than to any other atom, so a vacancy's is shared among its neighbours. The parts by angular momentum are those within its PAW sphere, which misses much of a diffuse orbital and can take in some of a neighbour's. Places are in Å from the defect's middle. They and the axes are in the Cartesian frame of the primitive cell below. A small v is a vacancy.", "notes": ["In HSE06 15% of the net spin lies on the half of the cell's atoms that are furthest from the defect and from its main spins, so its couplings probably depend on the cell's size.", "In PBEsol on the mesh a level is partly filled, or a filled one lies above an empty one, so there the state isn't a gapped ground state at this spin."], "structure_in_HSE06": {"in_words": "One B lies on a 4-fold site of Si, with 3 Si at 2.05 Å and 1 Ga at 2.32 Å. One Ga lies on a 4-fold site of Si, with 1 B at 2.32 Å and 3 Si at 2.42 to 2.43 Å. Those two atoms are 2.32 Å apart.", "atoms_as_element_x_y_z_spin": ["B -0.67 0.67 0.67 0.24", "Ga 0.67 -0.67 -0.67 0.11", "Si -1.77 -0.66 1.77 0.01", "Si 0.67 1.76 1.77 0.01", "Si -1.77 1.76 -0.67 0.01", "Si 2.14 0.59 -2.14 0.02", "Si 2.13 -2.13 0.59 0.02", "Si -0.59 -2.13 -2.13 0.02"]}, "spin_on_all_atoms_by_element": {"HSE06": {"B": 0.24, "Ga": 0.11, "Si": 0.65}, "DD-PBE0": {"B": 0.18, "Ga": 0.08, "Si": 0.74}, "r²SCAN": {"B": 0.19, "Ga": 0.09, "Si": 0.72}, "PBEsol": {"B": 0.13, "Ga": 0.06, "Si": 0.81}, "PBEsol on the mesh": {"B": 0.12, "Ga": 0.07, "Si": 0.82}}, "isotopes": {"⁶⁹Ga": {"I": "3/2", "γ/2π_MHz/T": 10.248, "Q_barn": 0.171, "natural_abundance_percent": 60.108, "tests_on_radicals": {"with s-like spin": {"all_electron_a_in_HSE06_MHz": 1783, "VASP's_error_percent": {"HSE06": 1, "r²SCAN": -4, "PBEsol": 1}}, "with pure p spin": {"all_electron_a_in_HSE06_MHz": -310, "VASP's_error_percent": {"HSE06": 6, "r²SCAN": 39, "PBEsol": 2}}, "VASP's_error_in_b_in_HSE06_percent": 3}}, "¹¹B": {"I": "3/2", "γ/2π_MHz/T": 13.663, "Q_barn": 0.04059, "natural_abundance_percent": 80.1, "tests_on_radicals": {"with s-like spin": {"all_electron_a_in_HSE06_MHz": 375, "VASP's_error_percent": {"HSE06": 1, "r²SCAN": 2, "PBEsol": 4}}, "with pure p spin": {"all_electron_a_in_HSE06_MHz": -22.0, "VASP's_error_percent": {"HSE06": 99, "r²SCAN": -81, "PBEsol": 5}}, "VASP's_error_in_b_in_HSE06_percent": 2}}, "²⁹Si": {"I": "1/2", "γ/2π_MHz/T": -8.465, "natural_abundance_percent": 4.6832, "tests_on_radicals": {"with s-like spin": {"all_electron_a_in_HSE06_MHz": -416, "VASP's_error_percent": {"HSE06": 1, "r²SCAN": -5, "PBEsol": 2}}, "with pure p spin": {"all_electron_a_in_HSE06_MHz": -145, "VASP's_error_percent": {"HSE06": 3, "r²SCAN": -15, "PBEsol": 8}}, "VASP's_error_in_b_in_HSE06_percent": -1}}}, "about_the_shells": "No symmetry was imposed on the runs. The approximate point group has those of the crystal's operations that keep the nearby atoms within 0.07 Å (0.2 Å in a flexible network, if its bonds match), and the main spins and their couplings within 15%, in HSE06 or on a mesh if one was run. Spins and tensors are averaged over it, since the supercell and its k-point often have less symmetry than the defect. Where they split like nuclei by more than that, the group found is too low. A shell is the nuclei of one element that lie about as far from the defect's middle and whose principal values match within about 5% of the largest, by symmetry or by chance. Its values are their mean, and its place, neighbours and axis are those of one of them. Only the defect's own atoms, those with the most spin and the most strongly coupled are given, and none that lies nearly as close to the defect's image in the next cell. The values are for one frozen structure, whose spin can be gathered on fewer atoms than ESR finds. A real centre that hops or tunnels between like distortions shows their average, and one on another of the host's sites may differ.", "approximate_point_group": "C3v", "shells": [{"nucleus": "⁶⁹Ga", "count": 1, "role": "the defect's own", "place_Å": "0.67 -0.67 -0.67", "from_the_nearest_atom_with_the_most_spin_Å": 2.32, "neighbours": "1 B at 2.32 Å and 3 Si at 2.42 to 2.43 Å", "spin_on_each_atom": {"HSE06": 0.113, "DD-PBE0": 0.084, "r²SCAN": 0.086, "PBEsol": 0.064, "PBEsol on the mesh": 0.066}, "spin_in_its_sphere_in_HSE06": {"s": 0.002, "p": 0.116, "d": 0.01}, "isotropic_a_MHz": {"DD-PBE0": 3.29, "PBEsol": 24.6, "PBEsol on the mesh": 22.9}, "axial_b_MHz": {"HSE06": 46.5, "DD-PBE0": 34.6, "r²SCAN": 36.8, "PBEsol": 25.1, "PBEsol on the mesh": 21.1}, "principal_values_in_HSE06_MHz": [87.1, -52.5, -52.5], "axis_of_b_in_HSE06": "0.58 -0.58 -0.58"}, {"nucleus": "¹¹B", "count": 1, "role": "the defect's own and the one with the most spin in HSE06", "place_Å": "-0.67 0.67 0.67", "neighbours": "3 Si at 2.05 Å and 1 Ga at 2.32 Å", "spin_on_each_atom": {"HSE06": 0.238, "DD-PBE0": 0.177, "r²SCAN": 0.191, "PBEsol": 0.127, "PBEsol on the mesh": 0.116}, "spin_in_its_sphere_in_HSE06": {"s": 0.009, "p": 0.114}, "isotropic_a_MHz": {"HSE06": 17.9, "DD-PBE0": 13.0, "r²SCAN": 27.9, "PBEsol": 9.87, "PBEsol on the mesh": 8.56}, "core's_part_of_a_in_HSE06_MHz": -19.3, "axial_b_MHz": {"HSE06": 14.3, "DD-PBE0": 10.9, "r²SCAN": 12.0, "PBEsol": 7.6, "PBEsol on the mesh": 6.47}, "principal_values_in_HSE06_MHz": [46.6, 3.53, 3.53], "axis_of_b_in_HSE06": "0.58 -0.58 -0.58", "quadrupole_coupling_eQVzz/h_MHz": {"HSE06": 1.27, "DD-PBE0": 0.98, "r²SCAN": 1.02, "PBEsol": 0.78, "PBEsol on the mesh": 0.74}, "η_in_HSE06": 0.0}, {"nucleus": "²⁹Si", "count": 3, "place_Å": "-3.23 3.23 0.54", "from_the_nearest_atom_with_the_most_spin_Å": 3.63, "neighbours": "4 Si at 2.36 to 2.40 Å", "spin_on_each_atom": {"HSE06": 0.043, "DD-PBE0": 0.037, "r²SCAN": 0.038, "PBEsol": 0.03, "PBEsol on the mesh": 0.027}, "spin_in_its_sphere_in_HSE06": {"s": 0.003, "p": 0.019, "d": 0.001}, "isotropic_a_MHz": {"HSE06": -21.1, "DD-PBE0": -16.5, "r²SCAN": -22.1, "PBEsol": -14.7, "PBEsol on the mesh": -12.2}, "axial_b_MHz": {"HSE06": -6.41, "DD-PBE0": -5.48, "r²SCAN": -5.63, "PBEsol": -4.44, "PBEsol on the mesh": -3.71}, "principal_values_in_HSE06_MHz": [-33.9, -14.8, -14.5], "axis_of_b_in_HSE06": "0.59 -0.59 -0.54"}, {"nucleus": "²⁹Si", "count": 3, "caution": "Some of these results are doubtful; see the notes after them.", "place_Å": "0.67 1.76 1.77", "from_the_nearest_atom_with_the_most_spin_Å": 2.05, "neighbours": "1 B at 2.05 Å and 3 Si at 2.39 to 2.40 Å", "spin_on_each_atom": {"HSE06": 0.014, "DD-PBE0": 0.015, "r²SCAN": 0.011, "PBEsol": 0.015, "PBEsol on the mesh": 0.014}, "spin_in_its_sphere_in_HSE06": {"s": -0.001, "p": 0.001, "d": 0.005}, "isotropic_a_MHz": {"HSE06": 10.7, "DD-PBE0": 7.11, "r²SCAN": 5.94, "PBEsol": 4.26, "PBEsol on the mesh": 2.22}, "axial_b_MHz": {"HSE06": -1.48, "DD-PBE0": -1.46, "r²SCAN": -1.33, "PBEsol": -1.39, "PBEsol on the mesh": -1.11}, "principal_values_in_HSE06_MHz": [12.6, 11.8, 7.77], "axis_of_b_in_HSE06": "0.07 0.71 0.71", "notes_on_the_results": {"caution": ["Between the one k-point and the mesh, PBEsol differs by over a third in this shell's largest hyperfine coupling, so every method is rough there."]}}, {"nucleus": "²⁹Si", "count": 3, "place_Å": "3.50 -0.78 -3.50", "from_the_nearest_atom_with_the_most_spin_Å": 6.08, "neighbours": "4 Si at 2.36 to 2.37 Å", "spin_on_each_atom": {"HSE06": 0.021, "DD-PBE0": 0.019, "r²SCAN": 0.02, "PBEsol": 0.017, "PBEsol on the mesh": 0.016}, "spin_in_its_sphere_in_HSE06": {"s": 0.001, "p": 0.01, "d": 0.001}, "isotropic_a_MHz": {"HSE06": -5.49, "DD-PBE0": -4.13, "r²SCAN": -7.06, "PBEsol": -4.12, "PBEsol on the mesh": -4.1}, "axial_b_MHz": {"HSE06": -3.38, "DD-PBE0": -3.1, "r²SCAN": -3.16, "PBEsol": -2.72, "PBEsol on the mesh": -1.98}, "principal_values_in_HSE06_MHz": [-12.2, -2.19, -2.03], "axis_of_b_in_HSE06": "0.61 -0.50 -0.61"}, {"nucleus": "²⁹Si", "count": 3, "place_Å": "2.13 -2.13 0.59", "from_the_nearest_atom_with_the_most_spin_Å": 3.96, "neighbours": "3 Si at 2.34 to 2.37 Å and 1 Ga at 2.43 Å", "spin_on_each_atom": {"HSE06": 0.02, "DD-PBE0": 0.018, "r²SCAN": 0.017, "PBEsol": 0.015, "PBEsol on the mesh": 0.02}, "spin_in_its_sphere_in_HSE06": {"p": 0.008, "d": 0.001}, "isotropic_a_MHz": {"HSE06": -2.15, "DD-PBE0": -1.85, "r²SCAN": -4.08, "PBEsol": -2.58, "PBEsol on the mesh": -3.64}, "axial_b_MHz": {"HSE06": -2.87, "DD-PBE0": -2.47, "r²SCAN": -2.46, "PBEsol": -2.05, "PBEsol on the mesh": -1.94}, "principal_values_in_HSE06_MHz": [-7.89, 1.06, 0.39], "axis_of_b_in_HSE06": "0.70 -0.70 0.10"}, {"nucleus": "²⁹Si", "count": 3, "place_Å": "-3.27 5.99 3.27", "from_the_nearest_atom_with_the_most_spin_Å": 6.47, "neighbours": "4 Si at 2.36 Å", "spin_on_each_atom": {"HSE06": 0.01, "DD-PBE0": 0.011, "r²SCAN": 0.011, "PBEsol": 0.01, "PBEsol on the mesh": 0.009}, "spin_in_its_sphere_in_HSE06": {"p": 0.005}, "isotropic_a_MHz": {"HSE06": -2.42, "DD-PBE0": -1.9, "r²SCAN": -3.66, "PBEsol": -2.01, "PBEsol on the mesh": -2.08}, "axial_b_MHz": {"HSE06": -1.73, "DD-PBE0": -1.79, "r²SCAN": -1.78, "PBEsol": -1.68, "PBEsol on the mesh": -1.26}, "principal_values_in_HSE06_MHz": [-5.88, -0.7, -0.68], "axis_of_b_in_HSE06": "-0.57 0.58 0.57"}, {"nucleus": "²⁹Si", "count": 3, "place_Å": "-4.61 4.61 -0.81", "from_the_nearest_atom_with_the_most_spin_Å": 5.77, "neighbours": "4 Si at 2.36 to 2.37 Å", "spin_on_each_atom": {"HSE06": 0.01, "DD-PBE0": 0.009, "r²SCAN": 0.009, "PBEsol": 0.009, "PBEsol on the mesh": 0.008}, "spin_in_its_sphere_in_HSE06": {"p": 0.004}, "isotropic_a_MHz": {"HSE06": -2.75, "DD-PBE0": -2.21, "r²SCAN": -3.36, "PBEsol": -2.5, "PBEsol on the mesh": -1.99}, "axial_b_MHz": {"HSE06": -1.47, "DD-PBE0": -1.35, "r²SCAN": -1.35, "PBEsol": -1.22, "PBEsol on the mesh": -0.93}, "principal_values_in_HSE06_MHz": [-5.68, -1.42, -1.14], "axis_of_b_in_HSE06": "0.69 -0.69 0.20"}], "agreement_between_methods": {"about": "Each is against HSE06. The overlap is 1 − Σ|s − s′|/Σ(|s| + |s′|) over all atoms, and is 1 where their spins are the same. The counts and the mean are over the shells above that have a principal value of 5 MHz or more in HSE06, and the mean is of the changes' sizes, in the principal value whose axis lies nearest to that of HSE06's largest.", "DD-PBE0": {"overlap_of_the_atoms'_spins": 0.88, "shells_with_the_same_sign_of_a": "7 of 8", "same_strongest_shell": true, "mean_change_in_the_largest_principal_value_percent": 18}, "r²SCAN": {"overlap_of_the_atoms'_spins": 0.89, "shells_with_the_same_sign_of_a": "8 of 8", "same_strongest_shell": true, "mean_change_in_the_largest_principal_value_percent": 18}, "PBEsol": {"overlap_of_the_atoms'_spins": 0.77, "shells_with_the_same_sign_of_a": "7 of 8", "same_strongest_shell": true, "mean_change_in_the_largest_principal_value_percent": 26}}, "host_crystal": {"space_group": "Fd-3m", "primitive_cell_Å": ["0.0000 2.7221 -2.7221", "-2.7221 -2.7221 0.0000", "0.0000 2.7221 2.7221"], "supercell_matrix": [[-3, -6, -3], [-3, 0, 3], [-3, 0, -3]], "nearest_image_Å": 16.3}, "run_times": ["a rough start in PBEsol or PBEsol+U, an HSE06 relaxation, and the couplings in HSE06 and then in the three other methods, and in PBEsol on a mesh, in VASP (216 atoms): 5,667 s on 32 vCPUs (AMD EPYC)."]}